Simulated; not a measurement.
{"formula": "GaAl3N4", "space_group": "Pmn2_1", "property": "shifts of the vibrations at Γ with pressure", "method": {"name": "harmonic modes at Γ, from force constants by perturbation theory in r²SCAN, in cells with 2% less and more volume, with the shape and atoms relaxed", "program": "The DFT code, with our own scripts for the modes and their slopes", "known_error": "In our tests on 14 insulators without moments, half of 62 measured slopes, all under 10 cm⁻¹ per GPa, were met within 0.4, and nine in ten within 1.1."}, "notes": ["A Grüneisen parameter is −d ln ν/d ln V, and a slope is that times the frequency over the bulk modulus, both at zero pressure and 0 K.", "Polar modes are taken at their transverse frequencies.", "In our tests, two codes' Grüneisen parameters differed by up to 0.15 for lines above 170 cm⁻¹, and mostly by up to 0.4 for those from 90 to 150, and none under 90 was compared.", "The remaining notes are on the crystal's structure and ground state.", "The gap in r²SCAN is typically 20 to 30% too narrow, by our tests."], "values": {"highest_mode_slope_cm-1_per_GPa": 4.1, "highest_mode_gruneisen_parameter": 1.12, "least_gruneisen_parameter_of_modes_from_50_cm-1": -0.21, "modes": [{"frequency_cm-1": 173, "symmetry": "A2", "allowed_in": "Raman", "gruneisen_parameter": -0.11, "slope_cm-1_per_GPa": -0.1, "kinetic_energy_and_motion": "Ga 74%"}, {"frequency_cm-1": 186, "symmetry": "A1", "allowed_in": "Raman and infrared", "gruneisen_parameter": 0.15, "slope_cm-1_per_GPa": 0.1, "kinetic_energy_and_motion": "Ga 75%"}, {"frequency_cm-1": 200, "symmetry": "B2", "allowed_in": "Raman and infrared", "gruneisen_parameter": 0.55, "slope_cm-1_per_GPa": 0.5, "kinetic_energy_and_motion": "Ga 88%"}, {"frequency_cm-1": 235, "symmetry": "A2", "allowed_in": "Raman", "gruneisen_parameter": -0.21, "slope_cm-1_per_GPa": -0.2, "kinetic_energy_and_motion": "Al 70%, N 30%"}, {"frequency_cm-1": 266, "symmetry": "B1", "allowed_in": "Raman and infrared", "gruneisen_parameter": 0.29, "slope_cm-1_per_GPa": 0.4, "kinetic_energy_and_motion": "Ga 49%, Al 36%"}, {"frequency_cm-1": 277, "symmetry": "A1", "allowed_in": "Raman and infrared", "gruneisen_parameter": 0.27, "slope_cm-1_per_GPa": 0.4, "kinetic_energy_and_motion": "Al 64%, N 24%"}, {"frequency_cm-1": 282, "symmetry": "A1", "allowed_in": "Raman and infrared", "gruneisen_parameter": 0.82, "slope_cm-1_per_GPa": 1.1, "kinetic_energy_and_motion": "Ga 61%, Al 28%"}, {"frequency_cm-1": 290, "symmetry": "B2", "allowed_in": "Raman and infrared", "gruneisen_parameter": 0.57, "slope_cm-1_per_GPa": 0.8, "kinetic_energy_and_motion": "Ga 50%, Al 36%"}, {"frequency_cm-1": 299, "symmetry": "A2", "allowed_in": "Raman", "gruneisen_parameter": 0.31, "slope_cm-1_per_GPa": 0.4, "kinetic_energy_and_motion": "Al 78%, N 22%"}, {"frequency_cm-1": 308, "symmetry": "B2", "allowed_in": "Raman and infrared", "gruneisen_parameter": 0.51, "slope_cm-1_per_GPa": 0.8, "kinetic_energy_and_motion": "Al 72%, N 18%"}, {"frequency_cm-1": 323, "symmetry": "B1", "allowed_in": "Raman and infrared", "gruneisen_parameter": 0.35, "slope_cm-1_per_GPa": 0.5, "kinetic_energy_and_motion": "Al 76%, N 22%"}, {"frequency_cm-1": 380, "symmetry": "A2", "allowed_in": "Raman", "gruneisen_parameter": 0.85, "slope_cm-1_per_GPa": 1.6, "kinetic_energy_and_motion": "Al 58%, N 24%, Ga 18%"}, {"frequency_cm-1": 401, "symmetry": "B1", "allowed_in": "Raman and infrared", "gruneisen_parameter": 0.48, "slope_cm-1_per_GPa": 0.9, "kinetic_energy_and_motion": "Al 83%"}, {"frequency_cm-1": 408, "symmetry": "A2", "allowed_in": "Raman", "gruneisen_parameter": 0.57, "slope_cm-1_per_GPa": 1.1, "kinetic_energy_and_motion": "Al 88%"}, {"frequency_cm-1": 409, "symmetry": "A1", "allowed_in": "Raman and infrared", "gruneisen_parameter": 0.53, "slope_cm-1_per_GPa": 1.0, "kinetic_energy_and_motion": "Al 87%"}, {"frequency_cm-1": 437, "symmetry": "B2", "allowed_in": "Raman and infrared", "gruneisen_parameter": 0.96, "slope_cm-1_per_GPa": 2.0, "kinetic_energy_and_motion": "Al 68%, N 31%"}, {"frequency_cm-1": 451, "symmetry": "B1", "allowed_in": "Raman and infrared", "gruneisen_parameter": 0.98, "slope_cm-1_per_GPa": 2.1, "kinetic_energy_and_motion": "Al 81%"}, {"frequency_cm-1": 480, "symmetry": "A1", "allowed_in": "Raman and infrared", "gruneisen_parameter": 0.99, "slope_cm-1_per_GPa": 2.3, "kinetic_energy_and_motion": "Al 78%"}, {"frequency_cm-1": 484, "symmetry": "B2", "allowed_in": "Raman and infrared", "gruneisen_parameter": 0.67, "slope_cm-1_per_GPa": 1.6, "kinetic_energy_and_motion": "Al 73%, N 23%"}, {"frequency_cm-1": 501, "symmetry": "A1", "allowed_in": "Raman and infrared", "gruneisen_parameter": 1.06, "slope_cm-1_per_GPa": 2.6, "kinetic_energy_and_motion": "Al 87%"}, {"frequency_cm-1": 515, "symmetry": "B2", "allowed_in": "Raman and infrared", "gruneisen_parameter": 0.99, "slope_cm-1_per_GPa": 2.5, "kinetic_energy_and_motion": "Al 78%"}, {"frequency_cm-1": 590, "symmetry": "A2", "allowed_in": "Raman", "gruneisen_parameter": 1.49, "slope_cm-1_per_GPa": 4.2, "kinetic_energy_and_motion": "N 87%; stretches Ga–N"}, {"frequency_cm-1": 600, "symmetry": "A1", "allowed_in": "Raman and infrared", "gruneisen_parameter": 1.38, "slope_cm-1_per_GPa": 4.0, "kinetic_energy_and_motion": "N 72%, Al 27%; stretches Al–N and Ga–N"}, {"frequency_cm-1": 606, "symmetry": "B2", "allowed_in": "Raman and infrared", "gruneisen_parameter": 1.46, "slope_cm-1_per_GPa": 4.3, "kinetic_energy_and_motion": "N 70%, Al 28%; stretches Ga–N and Al–N"}, {"frequency_cm-1": 620, "symmetry": "A1", "allowed_in": "Raman and infrared", "gruneisen_parameter": 1.51, "slope_cm-1_per_GPa": 4.5, "kinetic_energy_and_motion": "N 79%, Al 19%; stretches Ga–N and Al–N"}, {"frequency_cm-1": 623, "symmetry": "B2", "allowed_in": "Raman and infrared", "gruneisen_parameter": 1.38, "slope_cm-1_per_GPa": 4.2, "kinetic_energy_and_motion": "N 82%, Al 15%; stretches Ga–N and Al–N"}, {"frequency_cm-1": 625, "symmetry": "B1", "allowed_in": "Raman and infrared", "gruneisen_parameter": 1.42, "slope_cm-1_per_GPa": 4.3, "kinetic_energy_and_motion": "N 78%, Al 20%; stretches Ga–N and Al–N"}, {"frequency_cm-1": 639, "symmetry": "A1", "allowed_in": "Raman and infrared", "gruneisen_parameter": 1.32, "slope_cm-1_per_GPa": 4.1, "kinetic_energy_and_motion": "N 95%; stretches Ga–N"}, {"frequency_cm-1": 659, "symmetry": "A2", "allowed_in": "Raman", "gruneisen_parameter": 1.55, "slope_cm-1_per_GPa": 4.9, "kinetic_energy_and_motion": "N 74%, Al 26%; stretches Al–N"}, {"frequency_cm-1": 662, "symmetry": "B2", "allowed_in": "Raman and infrared", "gruneisen_parameter": 1.5, "slope_cm-1_per_GPa": 4.8, "kinetic_energy_and_motion": "N 70%, Al 30%; stretches Al–N"}, {"frequency_cm-1": 665, "symmetry": "A2", "allowed_in": "Raman", "gruneisen_parameter": 1.6, "slope_cm-1_per_GPa": 5.1, "kinetic_energy_and_motion": "N 70%, Al 30%; stretches Al–N"}, {"frequency_cm-1": 667, "symmetry": "B1", "allowed_in": "Raman and infrared", "gruneisen_parameter": 1.22, "slope_cm-1_per_GPa": 3.9, "kinetic_energy_and_motion": "N 97%; stretches Al–N"}, {"frequency_cm-1": 678, "symmetry": "B1", "allowed_in": "Raman and infrared", "gruneisen_parameter": 1.54, "slope_cm-1_per_GPa": 5.0, "kinetic_energy_and_motion": "N 73%, Al 27%; stretches Al–N"}, {"frequency_cm-1": 678, "symmetry": "A1", "allowed_in": "Raman and infrared", "gruneisen_parameter": 1.45, "slope_cm-1_per_GPa": 4.8, "kinetic_energy_and_motion": "N 82%, Al 17%; stretches Al–N"}, {"frequency_cm-1": 691, "symmetry": "B2", "allowed_in": "Raman and infrared", "gruneisen_parameter": 1.5, "slope_cm-1_per_GPa": 5.0, "kinetic_energy_and_motion": "N 76%, Al 24%; stretches Al–N"}, {"frequency_cm-1": 693, "symmetry": "A1", "allowed_in": "Raman and infrared", "gruneisen_parameter": 1.42, "slope_cm-1_per_GPa": 4.7, "kinetic_energy_and_motion": "N 84%, Al 16%; stretches Al–N"}, {"frequency_cm-1": 697, "symmetry": "B1", "allowed_in": "Raman and infrared", "gruneisen_parameter": 1.5, "slope_cm-1_per_GPa": 5.0, "kinetic_energy_and_motion": "N 77%, Al 23%; stretches Al–N"}, {"frequency_cm-1": 699, "symmetry": "A2", "allowed_in": "Raman", "gruneisen_parameter": 1.51, "slope_cm-1_per_GPa": 5.1, "kinetic_energy_and_motion": "N 81%, Al 19%; stretches Al–N"}, {"frequency_cm-1": 705, "symmetry": "A1", "allowed_in": "Raman and infrared", "gruneisen_parameter": 1.42, "slope_cm-1_per_GPa": 4.8, "kinetic_energy_and_motion": "N 86%; stretches Al–N"}, {"frequency_cm-1": 716, "symmetry": "B1", "allowed_in": "Raman and infrared", "gruneisen_parameter": 1.43, "slope_cm-1_per_GPa": 4.9, "kinetic_energy_and_motion": "N 88%; stretches Al–N"}, {"frequency_cm-1": 725, "symmetry": "B2", "allowed_in": "Raman and infrared", "gruneisen_parameter": 1.27, "slope_cm-1_per_GPa": 4.4, "kinetic_energy_and_motion": "N 93%; stretches Al–N"}, {"frequency_cm-1": 732, "symmetry": "B2", "allowed_in": "Raman and infrared", "gruneisen_parameter": 1.19, "slope_cm-1_per_GPa": 4.2, "kinetic_energy_and_motion": "N 93%; stretches Al–N"}, {"frequency_cm-1": 747, "symmetry": "A1", "allowed_in": "Raman and infrared", "gruneisen_parameter": 1.16, "slope_cm-1_per_GPa": 4.2, "kinetic_energy_and_motion": "N 93%; stretches Al–N"}, {"frequency_cm-1": 764, "symmetry": "A2", "allowed_in": "Raman", "gruneisen_parameter": 1.19, "slope_cm-1_per_GPa": 4.4, "kinetic_energy_and_motion": "N 86%; stretches Al–N"}, {"frequency_cm-1": 766, "symmetry": "B2", "allowed_in": "Raman and infrared", "gruneisen_parameter": 1.12, "slope_cm-1_per_GPa": 4.1, "kinetic_energy_and_motion": "N 82%, Al 17%; stretches Al–N"}], "bulk_modulus_GPa": 207, "percent_change_of_axes_for_1_percent_of_volume": {"a": 0.33, "b": 0.32, "c": 0.35}}, "structure": {"cell": {"a": 6.248, "b": 5.41, "c": 5.039}, "sites": [["Ga", "2a", 0, 0.1661, 0], ["Al", "2a", 0, 0.8314, 0.4996], ["Al", "4b", 0.2499, 0.3339, 0.4995], ["N", "2a", 0, 0.1651, 0.3899], ["N", "2a", 0, 0.8248, 0.876], ["N", "4b", 0.2444, 0.6631, 0.3758]], "relaxed_in": "r²SCAN", "starting_structure": "a calculated one from the Alexandria database"}, "ground_state": {"method": "r²SCAN", "program": "dft", "energy_above_hull_meV_per_atom": 2, "magnetic_order": "none"}, "notes_on_the_results": {"notes": ["A separate calculation of its harmonic spectrum, by frozen waves, found no imaginary mode at its own wavevectors."]}, "run_times": {"this_property": ["r²SCAN relaxation in a fixed cell, 6 runs (16 atoms, 240 k-points): from 7 s (1 step) to 16 s (4 steps) on 16 vCPUs, summing to 68 s.", "r²SCAN DFPT Γ-point phonons with their ground state, 3 runs (16 atoms, 54 k-points): 31 to 43 s each on 16 vCPUs (Intel Xeon), summing to 1.8 min.", "Together these used 47 vCPU-minutes."]}}